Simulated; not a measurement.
{"formula": "Zr2Ru5AlB2", "space_group": "P4/mbm", "property": "Mössbauer parameters", "of": {"nucleus": "99Ru"}, "method": {"name": "r²SCAN", "program": "dft", "known_error": "In our tests its isomer shifts missed 11 measured ones by 0.06 mm/s on average, of a range of 1.9."}, "notes": ["The parameters are for atoms at rest. Velocities are for the γ ray of 89.4 keV. The coupling is eQVzz, for the excited level's tabulated quadrupole moment Q of +231 mb (Stone, IAEA, INDC(NDS)-0833, 2021). A site's number counts its element's sites in the structure's order.", "The isomer shift is against Ru metal, from the density at the nucleus by a straight line that is fitted to the measured shifts of 11 sites. Four of those are complex ions, which we calculated in salts of our own choice. We haven't compared this nucleus's calculated couplings with measured ones."], "structure": {"cell": {"a": 9.322, "c": 3.063}, "sites": [["Zr", "4g", 0.1754, 0.6754, 0], ["Ru", "2c", 0, 0.5, 0.5], ["Ru", "8j", 0.0705, 0.2154, 0.5], ["Al", "2a", 0, 0, 0], ["B", "4g", 0.3755, 0.8755, 0]], "relaxed_in": "r²SCAN", "starting_structure": "a calculated one from the Alexandria database"}, "values": {"sites": {"Ru1": {"isomer_shift_mm_per_s": -0.1, "quadrupole_coupling_mm_per_s": -0.63, "Vzz_1e21_V_per_m2": -8.08, "asymmetry": 0.3, "Vzz_axis": "at right angles to c"}, "Ru2": {"isomer_shift_mm_per_s": -0.24, "quadrupole_coupling_mm_per_s": -0.23, "Vzz_1e21_V_per_m2": -2.96, "asymmetry": 0.09, "Vzz_axis": "at right angles to c"}}, "mean_isomer_shift_mm_per_s": -0.21}, "ground_state": {"method": "r²SCAN", "program": "dft", "energy_above_hull_meV_per_atom": 0, "magnetic_order": "none"}, "notes_on_the_results": {"notes": ["At Ru2, a coarser mesh of k-points changes the quadrupole coupling by 0.01 mm/s.", "By Löwdin's projections, Ru1's d orbitals hold 7.28 electrons, and dxy + dx²−y² − (dxz + dyz)/2 − dz² is +0.16, with z along the axis of Vzz; Ru2's d orbitals hold 7.37 electrons, and dxy + dx²−y² − (dxz + dyz)/2 − dz² is +0.08, with z along the axis of Vzz. These counts move charge from anions to cations, so they compare only between sites with like neighbours, and to about 0.03 electron. A positive imbalance makes Vzz more positive, but uneven p orbitals, which aren't counted, often outweigh it."]}, "run_times": {"this_property": ["r²SCAN single point with electric field gradients, 2 runs (20 atoms): 13 s (324 k-points) and 18 s (700 k-points) on 16 vCPUs.", "r²SCAN single point (20 atoms, 324 k-points): 18 s on 16 vCPUs (AMD EPYC).", "Together these used 13 vCPU-minutes."]}}